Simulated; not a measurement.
{"formula": "RbKSb2O4", "space_group": "C2", "property": "effective masses", "method": {"name": "r²SCAN without spin–orbit coupling or phonons, as the bare bands' conductivity masses, averaged over each edge's carriers at 300 K", "program": "The DFT code and BoltzTraP2 26.3.1", "known_error": "In our tests against HSE06 with spin–orbit coupling, r²SCAN's mean masses were 8% off for the electrons of 12 semiconductors and 13% off for the holes of nine, which were mostly too light."}, "notes": ["A carrier's mass is the harmonic mean over directions.", "The distance to the next band is the least at one k-point, among the states within 0.1 eV of the edge.", "Coordinates of k are in the reciprocal axes of the conventional cell.", "The remaining notes are on the crystal's structure and ground state.", "The gap in r²SCAN is typically 20 to 30% too narrow, by our tests."], "values": {"electron_mass_mₑ": 0.79, "electron_masses_by_direction_mₑ": {"along b": 0.62, "at 6° from a": 0.72, "at 6° from the normal to the ab plane": 1.3}, "electron_density_of_states_mass_mₑ": 0.84, "effective_density_of_conduction_states_at_300_K_per_cm3": 1.9e+19, "conduction_bottom_at": "zone-boundary point k = (0, 1, 0)", "distance_to_the_next_conduction_band_eV": 1.55, "hole_mass_mₑ": 2.6, "hole_masses_by_direction_mₑ": {"at 8° from c": 1.0, "along b": 9.1, "at 8° from the normal to the bc plane": 13}, "hole_density_of_states_mass_mₑ": 5.8, "effective_density_of_valence_states_at_300_K_per_cm3": 3.5e+20, "valence_top_at": "near k = (0, 0.76, 0)", "distance_to_the_next_valence_band_eV": 0.96}, "structure": {"cell": {"a": 7.936, "b": 8.74, "c": 5.594, "beta": 124.07}, "sites": [["Rb", "2a", 0, 0, 0], ["K", "2b", 0, 0.2755, 0.5], ["Sb", "2a", 0, 0.55, 0], ["Sb", "2b", 0, 0.7354, 0.5], ["O", "4c", 0.1778, 0.5949, 0.4621], ["O", "4c", 0.1795, 0.6915, 0.9664]], "relaxed_in": "r²SCAN", "starting_structure": "a calculated one from the Open Quantum Materials Database"}, "ground_state": {"method": "r²SCAN", "program": "dft", "energy_above_hull_meV_per_atom": 5, "magnetic_order": "none"}, "notes_on_the_results": {"notes": ["The valence band comes within 0.02 eV of its top at the zone-boundary point k = (0, 1, 0) too."]}, "run_times": {"this_property": ["r²SCAN single point with band energies, 2 runs (8 atoms, 60 k-points): 14 s (bands at 1 k-point) and 24 s (bands at 109 k-points) on 4 vCPUs (Intel Xeon).", "r²SCAN single point with band energies, 4 runs (8 atoms, 60 k-points): from 6 s (bands at 290 k-points) to 15 s (bands at 320 k-points) on 16 vCPUs, summing to 48 s.", "BoltzTraP2, band interpolation and Boltzmann transport (8 atoms, 2 bands, 623 irreducible k-points): 7 s on 4 vCPUs (AMD EPYC).", "Together these used 16 vCPU-minutes."]}}